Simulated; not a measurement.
{"film": "amorphous In₂O₃", "defect": "an oxygen vacancy", "series": "Oxygen vacancies in amorphous In₂O₃, from site to site", "method": "Plane-wave PAW DFT in our DFT code, at the one k-point (¼, ¼, ¼) and at the film's own fixed lattice. r²SCAN found the structures, with the middle of a smooth cutoff at 330 eV in the searches and then at 540 eV. HSE06, DD-PBE0 and HISS are single points at those structures, at 510 eV. DD-PBE0 has 1/ε∞ = 0.243 of exact exchange, by the film's calculated ε∞, and HISS is a double range-separated hybrid. An even number of electrons was relaxed without spin, and then tested for a lower magnetic state in r²SCAN, but in the hybrids only at saddles with a narrow gap. \"HSE06, relaxed\" is no single point, but has each structure converged again in HSE06. At each charge DFT relaxed starting structures about the site, and for a full shell that stayed there a learned potential proposed more. The lowest form at the site was taken, which needn't be the lowest in the cell. Where hops were searched, it then settled, step by step, into any lower minimum that it reaches with its electrons kept, either over less than 0.2 eV or, if that minimum is no hop away, by a way no higher than its lowest hop. Values are for the settled form unless they say otherwise. A vacancy lies at that O site of the perfect film which is left over when all O are matched to those by the least movement, so it can move while trapped electrons stay on some of the same metals. An ionised one often settles at another site, and its main level then includes that move. Annealing, which wasn't done, would let an ionised one find lower sites and the glass close up further about it, and so raise its levels. A formation energy has the Fermi level at the conduction edge, counts O from ½O₂ and H from ½H₂ at rest, and has Kumagai and Oba's correction for a charge's images. A level (q/q′) is the Fermi level at which those charges tie. Levels are counted from the same method's conduction edge in the perfect cell, with its atoms at rest, so a negative one is in the gap and a positive one in the band. That edge is at Γ, from a 2×2×2 mesh. Electrons that spread over more than a quarter of the atoms are the band's, and give no value. Atoms' shares and charges, lengths and harmonic wavenumbers are r²SCAN's. A free energy adds the ideal gas and three modes for each atom that comes or goes, and no other change in the film's vibrations or edges. To see whether the glass itself had relaxed, each full shell's form was undone, with any missing O put back in the best of up to 25 holes. A form one hop away wasn't, and may include such a gain. It's the end of one of the lowest few hops, and others may end lower. In, Ga and Zn count as bonded to O within 2.65, 2.35 and 2.5 Å, and to H within 2.45, 2.2 and 2.25. A bond to O is broken or made if it passes that by 0.15 Å on both sides. Coordinates are in Å from the O, the vacant site, the H or the middle of two H.", "film's_making": "The film is modelled by 7 cubic, periodic and stoichiometric cells of 180 atoms, with no surface and no hydrogen of their own. A learned potential cooled each from a melt, at 30 K/ps from 1,900 to 700 K, at no pressure. Most compositions were cooled more slowly, but those like this one then tend to crystallise. 5 more of this film's cells were dropped for beginning to crystallise. r²SCAN relaxed the cells to zero pressure, though a cube keeps a shear stress of about 1 GPa, and aged them: it put a vacancy (neutral, and +2) or a proton at each O, or a hydride beside each metal atom, relaxed, undid that and relaxed again, and kept any form that was over 0.04 eV lower with no O–O or metal–metal bond. A wider search can still find lower ones. A sputtered or ALD film isn't made so, and its structure may differ.", "known_errors": "At 34 sites r²SCAN's search was repeated with twice the effort and another seed. Of their 60 forms, 49 kept their energy within 0.05 eV. Seven came out lower, by up to 0.4 eV (about 30% of r²SCAN's gap), and four higher, by up to 0.75. Forms in five compositions were relaxed again in cells eight times as large, in r²SCAN at the lower cutoff and with no new search. Some bare vacancies then gave their electrons to the band, and fell by 0.4 to 1.5 eV (30% of r²SCAN's gap or more), so the small cell can hold forms that a film wouldn't. They were all three neutral ones whose filled level lay within 0.3 eV of the conduction edge, three of 13 from there to 0.7, and seven of nine at +1 within 0.6, but none of 13 deeper forms. With electrons kept at the defect, 39 levels moved by 0.05 eV (root mean square; 4% of that gap), and 81 formation energies by 0.06, but 20 others, in which more than five atoms move over 0.5 Å, by 0.18 (15%). At the same structures, 16 r²SCAN levels differed in VASP by 0.04 eV, and 40 formation energies by 0.07 (root mean squares; 3 and 5% of the gap). From each method's conduction edge, 29 levels lay on average 0.57 eV higher in r²SCAN than in the RPA with G₀W₀'s edge, and 0.40 higher in HSE06 (19 and 14% of G₀W₀'s gap). DD-PBE0's and HISS's differed from the RPA's by 2 and 5% of it (root mean squares), though their gaps are 17% wider. Where the ionised vacancy barely stays at its site, how far it settles depends on the search. ", "lab_check": "We found no measured thermodynamic level or formation energy of this defect in an amorphous film, so those and their trends with composition are unchecked. In crystalline ZnO, each method makes the vacancy deep, with no stable +1 charge, as is observed. Its filled level's depth there was 32% (1.0 eV) less than its absorption peak's energy in HSE06, which misses our bar of 0.8 eV, and 9 to 11% less in DD-PBE0 and HISS. With no bar set, 53 neutral vacancies' filled levels in amorphous InGaZnO₄ were compared with the mean optical depths of states in two sorts of transistor, which were put down to vacancies only by comparison with DFT. On average HSE06's were 17 and 31% too shallow, DD-PBE0's 36 and 13% too deep, and HISS's within 15%. HSE06's gap of amorphous InGaZnO₄ is 21% under measured ones, and DD-PBE0's and HISS's are 8 to 9% over.", "cell": {"atoms": "In72 O108", "side_Å": 13.43, "film's_density_g/cm³": 6.77}, "site": "cell 5, site 128 (In4), an O that was chosen at random, apart from its cell's others", "that_O_in_the_perfect_film": {"its_metals_(and_how_many_O_each_has)": "In at 2.13 Å (6 O), In at 2.14 Å (6 O), In at 2.15 Å (6 O), In at 2.19 Å (6 O)", "Bader_charge_e": -1.3, "electron's_potential_energy_over_the_mean_at_O_eV": 0.14, "atoms_within_3.5_Å_xyz": "O 0.00 0.00 0.00; In -0.62 1.86 0.81; In -0.20 -1.96 0.83; In 1.96 0.38 -0.79; In -1.29 -0.13 -1.77; O -2.02 -1.71 -0.33; O 1.34 2.39 -0.31; O 1.21 -2.43 -0.67; O 0.42 0.87 -2.63; O -2.01 1.86 -1.03; O 0.98 -1.37 2.50; O -2.08 0.93 1.99; O 0.89 1.89 2.35; O 3.23 0.16 0.86; In -3.06 -0.71 1.22"}, "cell's_gap_eV": {"r²SCAN": 1.09, "HSE06": 1.99, "DD-PBE0": 2.61, "HISS": 2.88, "HSE06, relaxed": 2.06}, "calculated_static_permittivity_in_the_correction": 15.9, "charges": [{"charge": "+2", "starting_structures": "27, of which 1 went to another place or bonding", "has_settled_at_another_O_site": {"its_metals_(and_how_many_O_each_has)": "In at 2.06 Å (5 O), In at 2.12 Å (6 O), In at 2.35 Å (6 O)", "Bader_charge_e": -1.27, "electron's_potential_energy_over_the_mean_at_O_eV": 0.81}, "from_the_chosen_site_Å": 2.8, "film's_change": {"furthest_move": "O by 2.57 Å", "move_over_0.5_Å": "1 O", "bonds_broken": "4 In–O", "bonds_made": "4 In–O"}, "atoms_within_3.5_Å_xyz": "In -0.51 -2.16 0.00; In -1.63 0.51 1.71; O 1.30 1.43 -1.56; O 1.27 -1.95 -1.01; O -1.08 2.23 0.64; O -0.75 -1.47 1.97; In 2.43 -0.23 -1.01; O 2.36 -0.52 1.26; In 0.87 2.84 -0.09; O -2.28 -1.76 -0.89; In 0.97 -0.66 3.16; O -3.27 0.74 0.41; O -0.29 1.10 3.21; O -2.09 0.80 -2.61", "formation_energy_eV": {"r²SCAN": 1.25, "HSE06": 1.15, "DD-PBE0": 1.72, "HISS": 2.07, "HSE06, relaxed": 1.27}, "of_which_the_images'_correction_in_r²SCAN_eV": 0.28, "a_lower_form_one_hop_away": {"hop": "the vacancy moves", "barrier_in_r²SCAN_eV": 0.47, "formation_energy_eV": {"r²SCAN": 1.09, "HSE06": 0.93, "DD-PBE0": 1.51, "HISS": 1.77, "HSE06, relaxed": 1.11}}, "formation_energy_at_the_chosen_site,_before_it_settles_eV": {"r²SCAN": 1.89, "HSE06": 1.87, "DD-PBE0": 2.44, "HISS": 2.9}, "to_add_for_a_free_energy_eV": {"for its O, against 0.2 bar of O₂": {"100 °C": -0.4, "250 °C": -0.55}}}, {"charge": "+1", "starting_structures": "1, of which 1 gave electrons to the conduction band", "no_form": "r²SCAN found none here, and the hybrids weren't tried."}, {"charge": "0", "starting_structures": "53, of which 50 gave electrons to the conduction band and 3 went to another place or bonding", "no_form": "r²SCAN found none here, and the hybrids weren't tried."}], "level_(+2/0)_from_the_conduction_edge_eV": "None was found: in r²SCAN no starting structure held further electrons at the defect while that stayed at its site, so there it's a shallow donor.", "note_on_the_runs": "A run of rough relaxations has up to four, with the time of all and the steps of the longest.", "run_times": ["rough r²SCAN relaxations of a search, in our DFT code, 23 runs (179 to 180 atoms): 38 to 725 s each on 8 vCPUs (AMD EPYC).", "relaxations with a learned potential, and not DFT (179 atoms): 8 s on one shared H100.", "rough r²SCAN relaxations of a search, in our DFT code, 9 runs (179 atoms): 115 to 1,577 s each on 4 vCPUs (AMD EPYC, Intel Xeon).", "r²SCAN relaxation and single point, in our DFT code, 2 runs (179 atoms): 300 to 356 s each on 8 vCPUs (AMD EPYC).", "single points in HSE06, DD-PBE0, HISS, with the search for lower states, in our DFT code, 3 runs (179 to 180 atoms): 36 to 61 s each on one H200.", "HSE06 relaxation and single point, in our DFT code, 3 runs (179 to 180 atoms): 19 to 24 s each on one H200.", "the molecule O₂ in each method, in our DFT code (2 atoms): 53 s on one H200.", "r²SCAN force constants by finite differences, in our DFT code (180 atoms): 333 s on 8 vCPUs (AMD EPYC).", "r²SCAN relaxation and single point, in our DFT code (180 atoms): 15 s on one H200.", "single points in r²SCAN, HSE06, DD-PBE0, HISS, with the search for lower states, in our DFT code (180 atoms): 147 s on one H200.", "single points in HSE06, with the search for lower states, in our DFT code (180 atoms): 46 s on one H200."]}